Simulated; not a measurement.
{"formula": "CsNaRhCl6", "space_group": "P312", "property": "band gap", "method": {"name": "HSE06, without phonons or spin–orbit coupling", "program": "dft", "known_error": "In our one test on a magnet of a 4d or 5d metal HSE06's gap was about 2 eV wider than the measured one, and in 44 magnetic insulators of 3d metals it missed by 0.7 eV on average."}, "notes": ["Whether the gap is direct is judged in the zone of the magnetic cell, which is twice as large as the crystal's primitive cell and folds its bands.", "An atomic sphere holds only a third to three quarters of a 4d or 5d ion's spin.", "The remaining notes are on the crystal's structure and ground state.", "r²SCAN+rVV10 can choose the wrong magnetic order, or give one to a crystal that really has none."], "caution": "The crystal's structure or ground state is in some doubt; see the notes after the results.", "values": {"band_gap_eV": 1.36, "gap_type": "indirect", "least_direct_gap_eV": 1.53, "sizes_of_the_largest_moments_within_atomic_spheres_μB": {"Rh": 0.68}}, "structure": {"cell": {"a": 6.677, "c": 7.472}, "sites": [["Cs", "1a", 0, 0, 0], ["Na", "1d", "1/3", "2/3", 0.5], ["Rh", "1f", "2/3", "1/3", 0.5], ["Cl", "6l", 0.3848, 0.0469, 0.6798]], "relaxed_in": "r²SCAN+rVV10", "starting_structure": "a calculated one from the Alexandria database"}, "ground_state": {"method": "r²SCAN+rVV10", "program": "dft", "energy_above_hull_meV_per_atom": 104, "band_gap_eV": 0.06, "magnetic_order": "antiferromagnetic", "kind_of_order_is_decided_in_this_method": false}, "notes_on_the_results": {"notes": ["The remaining notes are on the crystal's structure and ground state.", "The magnetic order is undecided, since the lowest states are too close to rank with confidence.", "The Rh ions lie on a symmetry axis and, by a rough count from the net moment, may have their d level partly filled. Uniform strains that split it led to no clearly lower state, but no run started from a Jahn–Teller distortion that alternates from ion to ion. So r²SCAN+rVV10 could have missed a gap that needs such a distortion, or an order of the orbitals or charges.", "The ground state leaves out spin–orbit coupling, which is strong on Rh, and can change or remove the moments, and with them the order and any gap."]}, "run_times": {"this_property": ["HSE06 single point with band energies, 2 runs (18 atoms, 12 k-points, spin-polarised): 43 s (bands at 2 k-points) and 3.0 min (bands at 3 k-points) on 16 vCPUs (Intel Xeon)."]}}